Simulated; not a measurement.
{"formula": "HfNi4Ir", "space_group": "F-43m", "property": "phonon-limited electrical resistivity", "method": {"name": "An attempt at harmonic phonons and their coupling to each spin's electrons by linear response in PBEsol, without spin–orbit coupling, and then at the Boltzmann equation with the spins held as they came out, whose result our own script scales to the converged plasma energies", "program": "dft"}, "notes": ["Its metals are perfectly ordered here, and a real alloy of them may not be. The resistivity is the ordered model's. Scattering by disorder is left out, and can far outweigh the phonons', so the disordered alloy's may be many times higher.", "Magnons and disorder of the spins are left out. They add to the resistivity and mix the two spins' currents, the more so the nearer the ordering temperature is, which isn't calculated here. Spin–orbit coupling, which mixes the spins, is left out too, and may matter with Ir.", "These numbers are for spins that are held in order, which can itself make directions differ. If the real crystal orders only below 300 K, or not at all, then at 300 K its current isn't polarised, and any disordered moments may scatter more than the phonons do.", "It's in PBEsol since we don't run r²SCAN's linear response on magnets."], "caution": "Some of these results are doubtful; see the notes after them.", "structure": {"cell": {"a": 6.681}, "sites": [["Hf", "4a", 0, 0, 0], ["Ni", "16e", 0.6235, 0.6235, 0.6235], ["Ir", "4c", 0.25, 0.25, 0.25]], "relaxed_in": "r²SCAN", "starting_structure": "a calculated one from the Alexandria database"}, "values": {"resistivity_300K_microohm_cm": null}, "ground_state": {"method": "r²SCAN", "program": "dft", "energy_above_hull_meV_per_atom": 1, "magnetic_order": "ferromagnetic"}, "notes_on_the_results": {"notes": ["No value is given. PBEsol loses or turns 55% of its moments, so the response would be of another state than the ground state's. Either state may be the real one.", "Its moments change by 100% with the smearing and k-points of the linear response, so they are too fragile for it. The run's numbers follow all the same. They may be far off.", "The DFT code relaxed the crystal again in PBEsol, starting from the ground state's magnetic order, where its volume is 1.4% smaller. The moments within its atoms' spheres are 56% below the ground state's, and its net moment is 0.80 μB per formula unit, against the ground state's 1.62. Linear response gave its harmonic phonons and their coupling to each spin's electrons, on a mesh that stands for a supercell 12 Å wide.", "With the spins held as they came out, the Boltzmann equation gives a perfect crystal 52.8 μΩ cm from phonons at 300 K. The mean free path, weighted by the current, is 3.40 nm.", "Carriers, in PBEsol: those of each spin have a plasma energy of 1.64 eV and 0.66 states per eV per atom, with λ = 0.23 and λ_tr = 0.32. λ_tr counts each collision by how much it turns the current.", "The two spins conduct alike along every direction, so the current isn't polarised.", "By Drude's formula, the resistivity is scaled from the plasma energies on the Fermi surface's mesh to the converged ones. On half as many points along each axis of that mesh, it differs by 2%. For a spin that carries much of the current, the density of states on the mesh for the Fermi surface is 6% below the converged one, so λ is probably about as much too low. The phonons' own mesh wasn't refined. At q = (0.5, 0.5, 0.5) in the reciprocal axes of the cell that is given, where a distortion would double the primitive cell, the phonons are merely interpolated, so an instability there could be missed.", "The remaining notes are on the crystal's structure and ground state.", "DFT often gives a metal weak moments that the real one lacks, so this one's may not be real."], "on_the_method": {"known_error": "It leaves out magnons and disorder of the spins, and in our tests it gave 0.24 to 0.79 times the measured resistivities of seven magnets that are ordered at 300 K, and Fe's current a polarisation of 21%, against 77% measured in a film (arXiv:2412.20531). Those runs had passed the checks that this one failed."}}, "run_times": {"this_property": ["PBEsol single point, 2 runs (6 atoms, spin-polarised): 6 s (5×5×5 k-mesh) and 12 s (11×11×11 k-mesh) on 4 vCPUs (AMD EPYC).", "PBEsol relaxation (6 atoms, 8×8×8 k-mesh, spin-polarised, 5 steps): 12 s on 4 vCPUs (AMD EPYC).", "PBEsol DFPT electron–phonon coupling with its ground state and Boltzmann resistivity (6 atoms, 432 k-points, 16-point q-mesh, 16,000-point fine k- and q-mesh, spin-polarised): 65 min on 16 vCPUs (Intel Xeon).", "Together these used 17 vCPU-hours."]}}